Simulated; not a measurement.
{"title": "Infrared bands before and after a step. Co-reactant's ligand exchange, on β-Si₃N₄(0001) with 6.0 NH₂ and 6.0 NH per nm²: first Hf(NMe₂)₄ binds at N–H and loses NMe₂ as HNMe₂; then NH₃ replaces the grafted group's NMe₂ with NH₂, releasing HNMe₂; and in this step NH₃ replaces the grafted group's NMe₂ with NH₂, releasing HNMe₂", "sort": "co-reactant's ligand exchange", "process": "Steps of this sort occur in a co-reactant's half-cycle of atomic layer deposition. These molecules and this surface are one of many combinations that were calculated for comparison, and need not be a working process.", "equation": "N–Hf(NH₂)(NMe₂)₂* + NH₃ → N–Hf(NH₂)₂(NMe₂)* + HNMe₂", "notation": "A star marks what is bound to the surface. The atoms before a grafted atom count the surface's hydrogens that its ligands have taken, and it may be bonded to more. NMe₂ is dimethylamido.", "surface": "β-Si₃N₄(0001) with 6.0 NH₂ and 6.0 NH per nm², carrying the product of N–H* + Hf(NMe₂)₄ → N–Hf(NMe₂)₃* + HNMe₂, and then of N–Hf(NMe₂)₃* + NH₃ → N–Hf(NH₂)(NMe₂)₂* + HNMe₂. Its Hf atom is bonded to one NH and one NH₂ of the face's own", "molecules": ["Hf(NMe₂)₄, tetrakis(dimethylamido)hafnium (TDMAH)", "NH₃, ammonia", "HNMe₂, dimethylamine"], "series": [{"series": "on β-Si₃N₄(0001) with 6.0 NH₂ and 6.0 NH per nm²: first M(NMe₂)₄ binds at N–H and loses NMe₂ as HNMe₂; then NH₃ replaces the grafted group's NMe₂ with NH₂, releasing HNMe₂; and in this step NH₃ replaces the grafted group's NMe₂ with NH₂, releasing HNMe₂", "what_changes": "the central atom M", "here": "Hf"}, {"series": "on β-Si₃N₄(0001) with 6.0 NH₂ and 6.0 NH per nm²: first HfL₄ binds at N–H and loses L as HL; then NH₃ replaces the grafted group's L with NH₂, releasing HL; and in this step NH₃ replaces the grafted group's L with NH₂, releasing HL", "what_changes": "the ligand L", "here": "NMe₂"}, {"series": "on β-Si₃N₄(0001) with 6.0 NH₂ and 6.0 NH per nm²: NH₃ replaces one NMe₂ of grafted Hf(NMe₂)₄ after another", "what_changes": "the number of ligands already replaced", "here": 1}], "method": {"structures": "The slab was cut from the bulk crystal, with five atomic planes. Its lowest layers are held at the bulk's places, and their cut bonds are capped with H. Its top was annealed with the learned potential PET-MAD-S 1.6, and r²SCAN+rVV10 then chose among several forms. The cell has r²SCAN+rVV10's own lattice constants. The crystal's own narrow channels run straight through the slab, to its held back. A learned potential (or in a few steps a rule) proposed the step's product, and r²SCAN+rVV10 in our DFT code relaxed it and the surface before the step. Lower forms may exist. The periodic cell is 13.16 by 13.16 Å at 120°, with about 10 Å of vacuum along z. For this record each method relaxed all but the 60 held atoms again, in that same cell, by our quasi-Newton optimiser on VASP's forces, to 0.015 eV/Å unless a doubt says otherwise.", "dft": "Plane-wave PAW DFT in VASP 6.6.1, with a cutoff of 520 eV, the Γ point alone, Gaussian smearing of 0.01 eV, a dipole correction, and no spin unless a note says so. A value is r²SCAN+rVV10's unless it names another method.", "vibrations": "Each method's force constants are from central differences of its forces, at ±0.03 Å, or ±0.015 Å for an H on C, N, O, F or another H. Only the atoms whose positions are listed move: the added and the reacting groups, some other groups whose bond to H the step stretches, shortens or turns, and some of the atoms that hold them. The others are held in place, and atoms that a translation of the slab relates share their constants.", "bands": "A band gathers nearby modes with one assignment, and gives their summed intensity and their mean wavenumber, weighted by the intensities of r²SCAN+rVV10's modes. Another method's modes, and those with every moving H replaced by D, are matched by overlap, and left out where that is poor. Modes under 300 cm⁻¹ aren't given, nor the slab's own, nor most that are dark because like groups move out of phase. A band's coupling is the kinetic energy that the held neighbours would have as free masses, as a share of its own. It's stated from 4%, where the band is less sure, and the band is left out from 8%, or from 30% for a ligand's own motion. Some that are given still lie among the slab's own phonons, and would mix with them.", "assignments": "Our code makes the assignments, by each bond's share of the potential energy and the bends' kinetic energies. Shares are rough for bends, and for bonds in a ring or a bridge, so a name with a share under half is unsure too. “On” lists a group's bonded neighbours, and a dash says nothing of a bond's order. Symmetric and antisymmetric compare a bridge's bonds to like atoms, and otherwise the like bonds of the atom that is named first. A skeletal bend changes the directions of the named atom's bonds to heavy atoms. Its share is scaled down above 1100 cm⁻¹, where such motion is mostly recoil. A group is called hydrogen-bonded if its H points towards a C, N, O or F within 2.2 Å, and weakly so within 2.6 Å. Those limits are 2.3 and 2.9 Å for a heavier chalcogen or halogen, and 1.8 and 2.05 Å for a hydride. A force constant is the Cartesian one between the bond's two atoms, along the bond, and not a valence one.", "intensities": "An intensity is the usual double-harmonic one, per mole of cells, for only the named directions of the field. The normal one is from the slope of the whole cell's dipole, so it includes the slab's screening, and is that for a field in the vacuum. That slope is found from the forces in fields of ±0.1 V/Å in PBEsol, and otherwise from the displacements. The in-plane one sums both directions, from PBEsol's Born charges by perturbation theory, with no dipole correction. These are rough on so few k-points, and what their sum misses zero by is taken off the slab's own heavy atoms. ", "anharmonicity": "“With anharmonicity” is an estimate for stretches of H, which takes each bond as a Morse oscillator whose exponent is from DFT's forces at ±0.06 Å, with one exponent for all of a carbon's H. It's rough for hydrogen-bonded groups."}, "known_errors": ["Against 27 measured bands of groups on oxides and nitrides, mostly as powders or films, r²SCAN+rVV10's wavenumbers (with anharmonicity for stretches of H, and otherwise harmonic) are a median 1.5% off, or 27 cm⁻¹, with 11 too high. 25 are within 6%, and the worst is 9% off. Of 24 differences of 20 cm⁻¹ or more between like bands, 19 have the right sign, and their median error is 60%. 2 more measured bands couldn't be matched with a calculated one. 1 hadn't finished, and couldn't turn the verdict. That missed our marks, which were a median of 2.5%, nine in ten within 6%, four signs in five, and differences to 50%.", "Intensities weren't checked on surfaces. In 21 measured bands of 8 small gases, r²SCAN+rVV10's are a median 18% off, and lie between 0.7 and 1.6 times the measured ones, which are themselves unsure by 10 to 20%.", "On 10 structures, letting one more shell of atoms move moved the bands above 1200 cm⁻¹ by a median of under 0.1% (at most 0.9%), and moved or split the lower ones by a median 0.7% (at most 7.4%). The former's intensities of over 10 km/mol changed by a median of under 1% (at most 87%).", "On 10 structures, a cutoff of 800 eV with finer grids (or on a metal a finer k-mesh and semicore shells) moved the bands above 1200 cm⁻¹ by a median 0.4% (at most 0.9%), and moved or split the lower ones by a median 0.2% (at most 2.1%). The former's intensities of over 10 km/mol changed by a median 3% (at most 25%).", "Wavenumbers are unscaled, and are for this one structure at rest, with its periodic images moving in phase. Overtones, Fermi resonances, line widths, temperature, other conformers and sites, and coupling to groups that are held are all left out."], "before_the_step": {"moving_atoms": "HfSi₃C₄H₁₉N₇", "modes_given": "57 of 102", "bands": [{"assignment": "antisymmetric N–H stretch of NH₂ on Hf", "at": "N178", "modes": 1, "harmonic_per_cm": {"r²SCAN+rVV10": 3556, "rev-vdW-DF2": 3450, "PBEsol": 3479}, "with_anharmonicity_per_cm": 3395, "harmonic_with_D_per_cm": 2618, "normal_intensity_km_per_mol": {"r²SCAN+rVV10": 0.2, "rev-vdW-DF2": 0.5, "PBEsol": 0.0}, "in_plane_intensity_km_per_mol": {"PBEsol": 0.2}, "bond_Å": {"r²SCAN+rVV10": 1.014, "rev-vdW-DF2": 1.023, "PBEsol": 1.024}, "force_constant_eV_per_Å2": 41.1}, {"assignment": "N–H stretch of hydrogen-bonded NH₂ on Si", "at": "N142", "modes": 1, "harmonic_per_cm": {"r²SCAN+rVV10": 3553, "rev-vdW-DF2": 3450, "PBEsol": 3429}, "with_anharmonicity_per_cm": 3390, "harmonic_with_D_per_cm": 2607, "bond_Å": {"r²SCAN+rVV10": 1.011, "rev-vdW-DF2": 1.021, "PBEsol": 1.024}, "force_constant_eV_per_Å2": 41.5, "hydrogen_bond": "2.16 Å from H to N"}, {"assignment": "antisymmetric N–H stretch of weakly hydrogen-bonded NH₂ on Hf and Si", "at": "N133", "modes": 1, "harmonic_per_cm": {"r²SCAN+rVV10": 3536, "rev-vdW-DF2": 3423, "PBEsol": 3446}, "with_anharmonicity_per_cm": 3378, "harmonic_with_D_per_cm": 2601, "normal_intensity_km_per_mol": {"r²SCAN+rVV10": 0.3, "rev-vdW-DF2": 0.4, "PBEsol": 0.5}, "bond_Å": {"r²SCAN+rVV10": 1.016, "rev-vdW-DF2": 1.026, "PBEsol": 1.026}, "force_constant_eV_per_Å2": 40.3, "hydrogen_bond": "2.59 Å from H to N"}, {"assignment": "N–H stretch of weakly hydrogen-bonded NH on Hf and Si", "at": "N151", "modes": 1, "harmonic_per_cm": {"r²SCAN+rVV10": 3529, "rev-vdW-DF2": 3417, "PBEsol": 3430}, "with_anharmonicity_per_cm": 3370, "harmonic_with_D_per_cm": 2579, "bond_Å": {"r²SCAN+rVV10": 1.013, "rev-vdW-DF2": 1.023, "PBEsol": 1.024}, "force_constant_eV_per_Å2": 41.5, "hydrogen_bond": "2.47 Å from H to N"}, {"assignment": "symmetric N–H stretch of NH₂ on Hf", "at": "N178", "modes": 1, "harmonic_per_cm": {"r²SCAN+rVV10": 3473, "rev-vdW-DF2": 3370, "PBEsol": 3393}, "with_anharmonicity_per_cm": 3312, "harmonic_with_D_per_cm": 2512, "normal_intensity_km_per_mol": {"r²SCAN+rVV10": 1.3, "rev-vdW-DF2": 1.4, "PBEsol": 2.0}, "bond_Å": {"r²SCAN+rVV10": 1.014, "rev-vdW-DF2": 1.023, "PBEsol": 1.023}, "force_constant_eV_per_Å2": 41.1}, {"assignment": "symmetric N–H stretch of weakly hydrogen-bonded NH₂ on Hf and Si", "at": "N133", "modes": 1, "harmonic_per_cm": {"r²SCAN+rVV10": 3455, "rev-vdW-DF2": 3348, "PBEsol": 3363}, "with_anharmonicity_per_cm": 3297, "harmonic_with_D_per_cm": 2500, "normal_intensity_km_per_mol": {"r²SCAN+rVV10": 0.0, "rev-vdW-DF2": 0.1, "PBEsol": 0.1}, "bond_Å": {"r²SCAN+rVV10": 1.017, "rev-vdW-DF2": 1.027, "PBEsol": 1.027}, "force_constant_eV_per_Å2": 40.0, "hydrogen_bond": "2.59 Å from H to N"}, {"assignment": "N–H stretch of hydrogen-bonded NH₂ on Si", "at": "N142", "modes": 1, "harmonic_per_cm": {"r²SCAN+rVV10": 3293, "rev-vdW-DF2": 3179, "PBEsol": 3103}, "with_anharmonicity_per_cm": 3098, "harmonic_with_D_per_cm": 2395, "bond_Å": {"r²SCAN+rVV10": 1.024, "rev-vdW-DF2": 1.035, "PBEsol": 1.041}, "force_constant_eV_per_Å2": 36.8, "hydrogen_bond": "2.08 Å from H to N"}, {"assignment": "C–H stretch of CH₃ on N", "at": "C160 C169", "share_percent": 76, "mixed_with": "antisymmetric C–H stretch of CH₃ on N (24%)", "modes": 2, "harmonic_per_cm": {"r²SCAN+rVV10": 3071, "rev-vdW-DF2": 2993, "PBEsol": 3003}, "range_per_cm": [3065, 3081], "by_field_per_cm": {"normal": 3081, "in_plane": 3067}, "with_anharmonicity_per_cm": 2937, "harmonic_with_D_per_cm": 2269, "normal_intensity_km_per_mol": {"r²SCAN+rVV10": 15, "rev-vdW-DF2": 13, "PBEsol": 9.9}, "in_plane_intensity_km_per_mol": {"PBEsol": 34}, "bond_Å": {"r²SCAN+rVV10": 1.093, "rev-vdW-DF2": 1.101, "PBEsol": 1.104}, "force_constant_eV_per_Å2": 29.4}, {"assignment": "antisymmetric C–H stretch of CH₃ on N", "at": "C160 C162 C171", "modes": 2, "harmonic_per_cm": {"r²SCAN+rVV10": 3064, "rev-vdW-DF2": 2987, "PBEsol": 2999}, "with_anharmonicity_per_cm": 2930, "harmonic_with_D_per_cm": 2265, "normal_intensity_km_per_mol": {"r²SCAN+rVV10": 5.8, "rev-vdW-DF2": 4.0, "PBEsol": 2.1}, "in_plane_intensity_km_per_mol": {"PBEsol": 33}, "bond_Å": {"r²SCAN+rVV10": 1.095, "rev-vdW-DF2": 1.103, "PBEsol": 1.105}, "force_constant_eV_per_Å2": 29.3}, {"assignment": "antisymmetric C–H stretch of CH₃ on N", "at": "C160 C162 C169 C171", "modes": 4, "harmonic_per_cm": {"r²SCAN+rVV10": 2933, "rev-vdW-DF2": 2851, "PBEsol": 2865}, "range_per_cm": [2925, 2954], "by_field_per_cm": {"normal": 2937, "in_plane": 2932}, "with_anharmonicity_per_cm": 2801, "harmonic_with_D_per_cm": 2170, "normal_intensity_km_per_mol": {"r²SCAN+rVV10": 120, "rev-vdW-DF2": 120, "PBEsol": 100}, "in_plane_intensity_km_per_mol": {"PBEsol": 270}, "bond_Å": {"r²SCAN+rVV10": 1.104, "rev-vdW-DF2": 1.113, "PBEsol": 1.115}, "force_constant_eV_per_Å2": 26.5}, {"assignment": "symmetric C–H stretch of CH₃ on N", "at": "C160 C162 C169", "modes": 3, "harmonic_per_cm": {"r²SCAN+rVV10": 2903, "rev-vdW-DF2": 2825, "PBEsol": 2835}, "range_per_cm": [2898, 2920], "with_anharmonicity_per_cm": 2768, "harmonic_with_D_per_cm": 2088, "normal_intensity_km_per_mol": {"r²SCAN+rVV10": 74, "rev-vdW-DF2": 73, "PBEsol": 61}, "in_plane_intensity_km_per_mol": {"PBEsol": 540}, "bond_Å": {"r²SCAN+rVV10": 1.104, "rev-vdW-DF2": 1.113, "PBEsol": 1.115}, "force_constant_eV_per_Å2": 26.4}, {"assignment": "C–H stretch of CH₃ on N", "at": "C171", "share_percent": 72, "mixed_with": "symmetric C–H stretch of CH₃ on N (28%)", "modes": 1, "harmonic_per_cm": {"r²SCAN+rVV10": 2893, "rev-vdW-DF2": 2813, "PBEsol": 2821}, "with_anharmonicity_per_cm": 2765, "harmonic_with_D_per_cm": 2081, "normal_intensity_km_per_mol": {"r²SCAN+rVV10": 34, "rev-vdW-DF2": 28, "PBEsol": 53}, "in_plane_intensity_km_per_mol": {"PBEsol": 34}, "bond_Å": {"r²SCAN+rVV10": 1.105, "rev-vdW-DF2": 1.114, "PBEsol": 1.116}, "force_constant_eV_per_Å2": 26.1}, {"assignment": "scissor of NH₂ on Hf and Si", "at": "N133", "modes": 1, "harmonic_per_cm": {"r²SCAN+rVV10": 1577, "rev-vdW-DF2": 1535, "PBEsol": 1509}, "harmonic_with_D_per_cm": 1168}, {"assignment": "scissor of NH₂ on Hf", "at": "N178", "share_percent": 50, "mixed_with": "scissor of NH₂ on Si (41%)", "modes": 1, "harmonic_per_cm": {"r²SCAN+rVV10": 1549, "rev-vdW-DF2": 1507, "PBEsol": 1479}, "harmonic_with_D_per_cm": 1155}, {"assignment": "scissor of NH₂ on Si", "at": "N142", "share_percent": 54, "mixed_with": "scissor of NH₂ on Hf (39%)", "modes": 1, "harmonic_per_cm": {"r²SCAN+rVV10": 1545, "rev-vdW-DF2": 1499, "PBEsol": 1459}, "harmonic_with_D_per_cm": 1147}, {"assignment": "antisymmetric deformation of CH₃ on N", "at": "C160 C162 C169 C171", "modes": 8, "harmonic_per_cm": {"r²SCAN+rVV10": 1472, "rev-vdW-DF2": 1429, "PBEsol": 1406}, "range_per_cm": [1451, 1499], "by_field_per_cm": {"normal": 1480, "in_plane": 1471}, "harmonic_with_D_per_cm": 1061, "normal_intensity_km_per_mol": {"r²SCAN+rVV10": 9.2, "rev-vdW-DF2": 8.3, "PBEsol": 11}, "in_plane_intensity_km_per_mol": {"PBEsol": 46}}, {"assignment": "umbrella of CH₃ on N", "at": "C160 C162 C169 C171", "modes": 4, "harmonic_per_cm": {"r²SCAN+rVV10": 1438, "rev-vdW-DF2": 1398, "PBEsol": 1372}, "range_per_cm": [1414, 1448], "harmonic_with_D_per_cm": 1094, "normal_intensity_km_per_mol": {"r²SCAN+rVV10": 2.1, "rev-vdW-DF2": 2.4, "PBEsol": 2.3}, "in_plane_intensity_km_per_mol": {"PBEsol": 4.5}}, {"assignment": "rock of CH₃ on N", "at": "C160 C162 C169 C171", "share_percent": 69, "mixed_with": "antisymmetric deformation of CH₃ on N (15%)", "modes": 2, "harmonic_per_cm": {"r²SCAN+rVV10": 1266, "rev-vdW-DF2": 1227, "PBEsol": 1218}, "normal_intensity_km_per_mol": {"r²SCAN+rVV10": 17, "rev-vdW-DF2": 18, "PBEsol": 19}, "in_plane_intensity_km_per_mol": {"PBEsol": 78}}, {"assignment": "antisymmetric N–C stretch of CH₃ on N", "at": "C160 C162 C169 C171", "modes": 2, "harmonic_per_cm": {"r²SCAN+rVV10": 1173, "rev-vdW-DF2": 1148, "PBEsol": 1176}, "harmonic_with_D_per_cm": 1171, "bond_Å": {"r²SCAN+rVV10": 1.446, "rev-vdW-DF2": 1.451, "PBEsol": 1.442}, "force_constant_eV_per_Å2": 20.4}, {"assignment": "rock of CH₃ on N", "at": "C160 C162 C169 C171", "modes": 2, "harmonic_per_cm": {"r²SCAN+rVV10": 1147, "rev-vdW-DF2": 1114, "PBEsol": 1101}, "harmonic_with_D_per_cm": 924}, {"assignment": "rock of CH₃ on N", "at": "C160 C162 C169 C171", "modes": 4, "harmonic_per_cm": {"r²SCAN+rVV10": 1078, "rev-vdW-DF2": 1046, "PBEsol": 1035}, "range_per_cm": [1075, 1102], "harmonic_with_D_per_cm": 830, "normal_intensity_km_per_mol": {"r²SCAN+rVV10": 1.7, "rev-vdW-DF2": 1.7, "PBEsol": 0.9}, "in_plane_intensity_km_per_mol": {"PBEsol": 1.7}}, {"assignment": "symmetric N–C stretch of CH₃ on N", "at": "C160 C162 C169 C171", "share_percent": 68, "modes": 2, "harmonic_per_cm": {"r²SCAN+rVV10": 982, "rev-vdW-DF2": 958, "PBEsol": 975}, "range_per_cm": [968, 992], "by_field_per_cm": {"normal": 989, "in_plane": 982}, "bond_Å": {"r²SCAN+rVV10": 1.446, "rev-vdW-DF2": 1.451, "PBEsol": 1.442}, "force_constant_eV_per_Å2": 20.3}, {"assignment": "bend of NH on Hf and Si", "at": "N151", "share_percent": 42, "mixed_with": "motion of the slab's own bonds (17%)", "modes": 1, "harmonic_per_cm": {"r²SCAN+rVV10": 967, "rev-vdW-DF2": 950}}, {"assignment": "rock of NH₂ on Si", "at": "N142", "share_percent": 57, "mixed_with": "motion of the slab's own bonds (21%)", "modes": 1, "harmonic_per_cm": {"r²SCAN+rVV10": 952, "rev-vdW-DF2": 937}, "normal_intensity_km_per_mol": {"r²SCAN+rVV10": 0.6, "rev-vdW-DF2": 1.2}}, {"assignment": "Si–N stretch of NH on Hf and Si", "at": "N151", "share_percent": 35, "mixed_with": "motion of the slab's own bonds (26%); twist of NH₂ on Hf and Si (16%)", "modes": 2, "harmonic_per_cm": {"r²SCAN+rVV10": 889, "rev-vdW-DF2": 865, "PBEsol": 865}, "range_per_cm": [886, 912], "bond_Å": {"r²SCAN+rVV10": 1.697, "rev-vdW-DF2": 1.711, "PBEsol": 1.708}, "force_constant_eV_per_Å2": 21.9}, {"assignment": "Si–N stretch of NH₂ on Si", "at": "N142", "share_percent": 79, "modes": 1, "harmonic_per_cm": {"r²SCAN+rVV10": 867, "rev-vdW-DF2": 842, "PBEsol": 858}, "harmonic_with_D_per_cm": 831, "bond_Å": {"r²SCAN+rVV10": 1.711, "rev-vdW-DF2": 1.723, "PBEsol": 1.713}, "force_constant_eV_per_Å2": 21.5}, {"assignment": "wag of NH₂ on Hf and Si", "at": "N133", "share_percent": 74, "modes": 1, "harmonic_per_cm": {"r²SCAN+rVV10": 812, "rev-vdW-DF2": 801, "PBEsol": 784}}, {"assignment": "Si–N stretch of NH₂ on Hf and Si", "at": "N133", "modes": 1, "harmonic_per_cm": {"r²SCAN+rVV10": 796, "rev-vdW-DF2": 767, "PBEsol": 778}, "harmonic_with_D_per_cm": 771, "bond_Å": {"r²SCAN+rVV10": 1.758, "rev-vdW-DF2": 1.772, "PBEsol": 1.765}, "force_constant_eV_per_Å2": 17.0}, {"assignment": "wag of NH₂ on Si", "at": "N142", "share_percent": 69, "coupling_percent": 5, "modes": 1, "harmonic_per_cm": {"r²SCAN+rVV10": 716, "rev-vdW-DF2": 710, "PBEsol": 741}}, {"assignment": "Hf–N stretch of N on two C and Hf", "at": "N161", "share_percent": 35, "mixed_with": "rock of CH₃ on N (18%)", "modes": 1, "harmonic_per_cm": {"r²SCAN+rVV10": 527, "rev-vdW-DF2": 515, "PBEsol": 512}, "harmonic_with_D_per_cm": 460, "normal_intensity_km_per_mol": {"r²SCAN+rVV10": 0.3, "rev-vdW-DF2": 0.3, "PBEsol": 0.9}, "bond_Å": {"r²SCAN+rVV10": 2.057, "rev-vdW-DF2": 2.065, "PBEsol": 2.057}, "force_constant_eV_per_Å2": 15.5}, {"assignment": "Hf–N stretch of NH₂ on Hf", "at": "N178", "share_percent": 31, "mixed_with": "rock of CH₃ on N (18%)", "coupling_percent": 4, "modes": 2, "harmonic_per_cm": {"r²SCAN+rVV10": 522, "rev-vdW-DF2": 511, "PBEsol": 511}, "range_per_cm": [514, 533], "by_field_per_cm": {"normal": 533, "in_plane": 519}, "harmonic_with_D_per_cm": 470, "bond_Å": {"r²SCAN+rVV10": 2.106, "rev-vdW-DF2": 2.114, "PBEsol": 2.105}, "force_constant_eV_per_Å2": 13.1}], "strongest_left_out_for_their_coupling": ["bend of NH on Hf and Si", "torsion of NH₂ on Si", "wag of NH₂ on Hf", "skeletal bend at N on two C and Hf", "rock of NH₂ on Hf and Si", "rock of NH₂ on Hf"], "agreement": "rev-vdW-DF2's wavenumbers lie a mean 2.6% below r²SCAN+rVV10's, and it agrees on the order of 69 of 69 pairs of bands 20 to 200 cm⁻¹ apart. PBEsol's wavenumbers lie a mean 2.8% below r²SCAN+rVV10's, and it agrees on the order of 55 of 56 pairs of bands 20 to 200 cm⁻¹ apart."}, "after_the_step": {"moving_atoms": "HfSi₃C₂H₁₅N₇", "modes_given": "44 of 84", "bands": [{"assignment": "antisymmetric N–H stretch of NH₂ on Hf", "at": "N178 N181", "modes": 2, "harmonic_per_cm": {"r²SCAN+rVV10": 3585, "rev-vdW-DF2": 3482, "PBEsol": 3508}, "range_per_cm": [3567, 3598], "with_anharmonicity_per_cm": 3427, "harmonic_with_D_per_cm": 2640, "normal_intensity_km_per_mol": {"r²SCAN+rVV10": 0.5, "rev-vdW-DF2": 0.4, "PBEsol": 1.5}, "bond_Å": {"r²SCAN+rVV10": 1.012, "rev-vdW-DF2": 1.022, "PBEsol": 1.022}, "force_constant_eV_per_Å2": 41.7}, {"assignment": "N–H stretch of hydrogen-bonded NH₂ on Si", "at": "N142", "modes": 1, "harmonic_per_cm": {"r²SCAN+rVV10": 3550, "rev-vdW-DF2": 3444, "PBEsol": 3438}, "with_anharmonicity_per_cm": 3386, "harmonic_with_D_per_cm": 2607, "bond_Å": {"r²SCAN+rVV10": 1.012, "rev-vdW-DF2": 1.021, "PBEsol": 1.024}, "force_constant_eV_per_Å2": 41.3, "hydrogen_bond": "2.14 Å from H to N"}, {"assignment": "antisymmetric N–H stretch of NH₂ on Hf and Si", "at": "N133", "modes": 1, "harmonic_per_cm": {"r²SCAN+rVV10": 3542, "rev-vdW-DF2": 3430, "PBEsol": 3446}, "with_anharmonicity_per_cm": 3385, "harmonic_with_D_per_cm": 2606, "normal_intensity_km_per_mol": {"r²SCAN+rVV10": 0.1, "rev-vdW-DF2": 0.1, "PBEsol": 0.5}, "bond_Å": {"r²SCAN+rVV10": 1.015, "rev-vdW-DF2": 1.025, "PBEsol": 1.026}, "force_constant_eV_per_Å2": 40.5}, {"assignment": "N–H stretch of weakly hydrogen-bonded NH on Hf and Si", "at": "N151", "modes": 1, "harmonic_per_cm": {"r²SCAN+rVV10": 3541, "rev-vdW-DF2": 3433, "PBEsol": 3432}, "with_anharmonicity_per_cm": 3382, "harmonic_with_D_per_cm": 2589, "normal_intensity_km_per_mol": {"r²SCAN+rVV10": 1.4, "rev-vdW-DF2": 1.8, "PBEsol": 3.2}, "bond_Å": {"r²SCAN+rVV10": 1.012, "rev-vdW-DF2": 1.022, "PBEsol": 1.024}, "force_constant_eV_per_Å2": 41.8, "hydrogen_bond": "2.47 Å from H to N"}, {"assignment": "symmetric N–H stretch of NH₂ on Hf", "at": "N178 N181", "modes": 2, "harmonic_per_cm": {"r²SCAN+rVV10": 3504, "rev-vdW-DF2": 3403, "PBEsol": 3416}, "range_per_cm": [3480, 3505], "with_anharmonicity_per_cm": 3346, "harmonic_with_D_per_cm": 2534, "normal_intensity_km_per_mol": {"r²SCAN+rVV10": 1.0, "rev-vdW-DF2": 1.0, "PBEsol": 4.1}, "bond_Å": {"r²SCAN+rVV10": 1.012, "rev-vdW-DF2": 1.022, "PBEsol": 1.022}, "force_constant_eV_per_Å2": 41.7}, {"assignment": "symmetric N–H stretch of NH₂ on Hf and Si", "at": "N133", "modes": 1, "harmonic_per_cm": {"r²SCAN+rVV10": 3461, "rev-vdW-DF2": 3353, "PBEsol": 3362}, "with_anharmonicity_per_cm": 3303, "harmonic_with_D_per_cm": 2504, "normal_intensity_km_per_mol": {"r²SCAN+rVV10": 0.0, "rev-vdW-DF2": 0.0, "PBEsol": 0.2}, "bond_Å": {"r²SCAN+rVV10": 1.016, "rev-vdW-DF2": 1.026, "PBEsol": 1.027}, "force_constant_eV_per_Å2": 40.2}, {"assignment": "N–H stretch of hydrogen-bonded NH₂ on Si", "at": "N142", "modes": 1, "harmonic_per_cm": {"r²SCAN+rVV10": 3363, "rev-vdW-DF2": 3248, "PBEsol": 3117}, "with_anharmonicity_per_cm": 3181, "harmonic_with_D_per_cm": 2441, "bond_Å": {"r²SCAN+rVV10": 1.02, "rev-vdW-DF2": 1.031, "PBEsol": 1.04}, "force_constant_eV_per_Å2": 38.1, "hydrogen_bond": "2.15 Å from H to N"}, {"assignment": "antisymmetric C–H stretch of CH₃ on N", "at": "C160 C162", "modes": 2, "harmonic_per_cm": {"r²SCAN+rVV10": 3065, "rev-vdW-DF2": 2984, "PBEsol": 3007}, "with_anharmonicity_per_cm": 2926, "harmonic_with_D_per_cm": 2264, "normal_intensity_km_per_mol": {"r²SCAN+rVV10": 8.2, "rev-vdW-DF2": 7.2, "PBEsol": 3.9}, "in_plane_intensity_km_per_mol": {"PBEsol": 40}, "bond_Å": {"r²SCAN+rVV10": 1.094, "rev-vdW-DF2": 1.103, "PBEsol": 1.104}, "force_constant_eV_per_Å2": 29.2}, {"assignment": "antisymmetric C–H stretch of CH₃ on N", "at": "C160 C162", "modes": 2, "harmonic_per_cm": {"r²SCAN+rVV10": 2943, "rev-vdW-DF2": 2855, "PBEsol": 2876}, "range_per_cm": [2938, 2953], "by_field_per_cm": {"normal": 2939, "in_plane": 2950}, "with_anharmonicity_per_cm": 2804, "harmonic_with_D_per_cm": 2178, "normal_intensity_km_per_mol": {"r²SCAN+rVV10": 100, "rev-vdW-DF2": 110, "PBEsol": 82}, "in_plane_intensity_km_per_mol": {"PBEsol": 85}, "bond_Å": {"r²SCAN+rVV10": 1.103, "rev-vdW-DF2": 1.113, "PBEsol": 1.114}, "force_constant_eV_per_Å2": 26.6}, {"assignment": "symmetric C–H stretch of CH₃ on N", "at": "C160 C162", "modes": 2, "harmonic_per_cm": {"r²SCAN+rVV10": 2912, "rev-vdW-DF2": 2830, "PBEsol": 2842}, "range_per_cm": [2900, 2919], "with_anharmonicity_per_cm": 2773, "harmonic_with_D_per_cm": 2094, "normal_intensity_km_per_mol": {"r²SCAN+rVV10": 25, "rev-vdW-DF2": 15, "PBEsol": 35}, "in_plane_intensity_km_per_mol": {"PBEsol": 340}, "bond_Å": {"r²SCAN+rVV10": 1.104, "rev-vdW-DF2": 1.113, "PBEsol": 1.114}, "force_constant_eV_per_Å2": 26.5}, {"assignment": "scissor of NH₂ on Hf and Si", "at": "N133", "modes": 1, "harmonic_per_cm": {"r²SCAN+rVV10": 1568, "rev-vdW-DF2": 1526, "PBEsol": 1510}, "harmonic_with_D_per_cm": 1163}, {"assignment": "scissor of NH₂ on Si", "at": "N142", "modes": 1, "harmonic_per_cm": {"r²SCAN+rVV10": 1546, "rev-vdW-DF2": 1497, "PBEsol": 1457}, "harmonic_with_D_per_cm": 1154, "normal_intensity_km_per_mol": {"r²SCAN+rVV10": 1.4, "rev-vdW-DF2": 3.1, "PBEsol": 0.5}, "in_plane_intensity_km_per_mol": {"PBEsol": 0.6}}, {"assignment": "scissor of NH₂ on Hf", "at": "N178 N181", "modes": 2, "harmonic_per_cm": {"r²SCAN+rVV10": 1539, "rev-vdW-DF2": 1496, "PBEsol": 1467}, "range_per_cm": [1527, 1548], "harmonic_with_D_per_cm": 1143}, {"assignment": "antisymmetric deformation of CH₃ on N", "at": "C160 C162", "modes": 4, "harmonic_per_cm": {"r²SCAN+rVV10": 1471, "rev-vdW-DF2": 1426, "PBEsol": 1404}, "range_per_cm": [1455, 1497], "by_field_per_cm": {"normal": 1477, "in_plane": 1469}, "harmonic_with_D_per_cm": 1060, "normal_intensity_km_per_mol": {"r²SCAN+rVV10": 5.3, "rev-vdW-DF2": 4.7, "PBEsol": 5.9}, "in_plane_intensity_km_per_mol": {"PBEsol": 18}}, {"assignment": "umbrella of CH₃ on N", "at": "C160 C162", "modes": 2, "harmonic_per_cm": {"r²SCAN+rVV10": 1446, "rev-vdW-DF2": 1407, "PBEsol": 1387}, "range_per_cm": [1422, 1448], "harmonic_with_D_per_cm": 1101, "normal_intensity_km_per_mol": {"r²SCAN+rVV10": 0.3, "rev-vdW-DF2": 0.3, "PBEsol": 0.3}, "in_plane_intensity_km_per_mol": {"PBEsol": 12}}, {"assignment": "rock of CH₃ on N", "at": "C160 C162", "share_percent": 69, "mixed_with": "antisymmetric deformation of CH₃ on N (16%)", "modes": 1, "harmonic_per_cm": {"r²SCAN+rVV10": 1263, "rev-vdW-DF2": 1225, "PBEsol": 1222}, "normal_intensity_km_per_mol": {"r²SCAN+rVV10": 5.4, "rev-vdW-DF2": 5.9, "PBEsol": 5.8}, "in_plane_intensity_km_per_mol": {"PBEsol": 50}}, {"assignment": "antisymmetric N–C stretch of CH₃ on N", "at": "C160 C162", "modes": 1, "harmonic_per_cm": {"r²SCAN+rVV10": 1171, "rev-vdW-DF2": 1147, "PBEsol": 1181}, "normal_intensity_km_per_mol": {"r²SCAN+rVV10": 0.1, "rev-vdW-DF2": 0.1, "PBEsol": 0.1}, "bond_Å": {"r²SCAN+rVV10": 1.447, "rev-vdW-DF2": 1.452, "PBEsol": 1.442}, "force_constant_eV_per_Å2": 20.3}, {"assignment": "rock of CH₃ on N", "at": "C160 C162", "modes": 1, "harmonic_per_cm": {"r²SCAN+rVV10": 1147, "rev-vdW-DF2": 1113, "PBEsol": 1099}, "harmonic_with_D_per_cm": 922, "normal_intensity_km_per_mol": {"r²SCAN+rVV10": 2.0, "rev-vdW-DF2": 2.3, "PBEsol": 2.3}}, {"assignment": "rock of CH₃ on N", "at": "C160 C162", "modes": 2, "harmonic_per_cm": {"r²SCAN+rVV10": 1085, "rev-vdW-DF2": 1053, "PBEsol": 1041}, "range_per_cm": [1077, 1102], "harmonic_with_D_per_cm": 833, "normal_intensity_km_per_mol": {"r²SCAN+rVV10": 0.2, "rev-vdW-DF2": 0.1, "PBEsol": 0.1}}, {"assignment": "symmetric N–C stretch of CH₃ on N", "at": "C160 C162", "share_percent": 70, "modes": 1, "harmonic_per_cm": {"r²SCAN+rVV10": 972, "rev-vdW-DF2": 948, "PBEsol": 972}, "normal_intensity_km_per_mol": {"r²SCAN+rVV10": 0.9, "rev-vdW-DF2": 0.1, "PBEsol": 5.0}, "bond_Å": {"r²SCAN+rVV10": 1.448, "rev-vdW-DF2": 1.452, "PBEsol": 1.442}, "force_constant_eV_per_Å2": 20.2}, {"assignment": "antisymmetric Si–N stretch of N on Hf and three Si", "at": "N94", "share_percent": 38, "mixed_with": "skeletal bend at Si on four N (14%)", "modes": 4, "harmonic_per_cm": {"r²SCAN+rVV10": 949, "rev-vdW-DF2": 929, "PBEsol": 957}, "range_per_cm": [927, 959], "by_field_per_cm": {"normal": 953, "in_plane": 948}, "harmonic_with_D_per_cm": 896, "bond_Å": {"r²SCAN+rVV10": 1.747, "rev-vdW-DF2": 1.754, "PBEsol": 1.734}, "force_constant_eV_per_Å2": 15.2}, {"assignment": "Si–N stretch of NH on Hf and Si", "at": "N151", "share_percent": 40, "modes": 1, "harmonic_per_cm": {"r²SCAN+rVV10": 914, "rev-vdW-DF2": 891, "PBEsol": 886}, "bond_Å": {"r²SCAN+rVV10": 1.692, "rev-vdW-DF2": 1.704, "PBEsol": 1.71}, "force_constant_eV_per_Å2": 22.7}, {"assignment": "antisymmetric Si–N stretch of N on Hf and three Si", "at": "N94", "share_percent": 42, "mixed_with": "Si–N stretch of NH on Hf and Si (18%)", "modes": 1, "harmonic_per_cm": {"r²SCAN+rVV10": 882, "rev-vdW-DF2": 862, "PBEsol": 863}, "bond_Å": {"r²SCAN+rVV10": 1.759, "rev-vdW-DF2": 1.766, "PBEsol": 1.744}, "force_constant_eV_per_Å2": 13.9}, {"assignment": "Si–N stretch of NH₂ on Si", "at": "N142", "modes": 1, "harmonic_per_cm": {"r²SCAN+rVV10": 869, "rev-vdW-DF2": 844, "PBEsol": 858}, "harmonic_with_D_per_cm": 832, "bond_Å": {"r²SCAN+rVV10": 1.71, "rev-vdW-DF2": 1.722, "PBEsol": 1.714}, "force_constant_eV_per_Å2": 21.7}, {"assignment": "wag of NH₂ on Hf and Si", "at": "N133", "share_percent": 70, "modes": 1, "harmonic_per_cm": {"r²SCAN+rVV10": 810, "rev-vdW-DF2": 800, "PBEsol": 785}}, {"assignment": "Si–N stretch of NH₂ on Hf and Si", "at": "N133", "share_percent": 78, "modes": 1, "harmonic_per_cm": {"r²SCAN+rVV10": 797, "rev-vdW-DF2": 770, "PBEsol": 775}, "harmonic_with_D_per_cm": 775, "in_plane_intensity_km_per_mol": {"PBEsol": 0.7}, "bond_Å": {"r²SCAN+rVV10": 1.757, "rev-vdW-DF2": 1.77, "PBEsol": 1.767}, "force_constant_eV_per_Å2": 17.1}, {"assignment": "Hf–N stretch of N on two C and Hf", "at": "N161", "share_percent": 37, "mixed_with": "skeletal bend at N on two C and Hf (20%)", "coupling_percent": 5, "modes": 1, "harmonic_per_cm": {"r²SCAN+rVV10": 523, "rev-vdW-DF2": 511, "PBEsol": 512}, "harmonic_with_D_per_cm": 460, "normal_intensity_km_per_mol": {"r²SCAN+rVV10": 0.3, "rev-vdW-DF2": 0.2, "PBEsol": 0.4}, "bond_Å": {"r²SCAN+rVV10": 2.064, "rev-vdW-DF2": 2.074, "PBEsol": 2.052}, "force_constant_eV_per_Å2": 14.7}, {"assignment": "Hf–N stretch of NH₂ on Hf", "at": "N178", "share_percent": 67, "coupling_percent": 6, "modes": 1, "harmonic_per_cm": {"r²SCAN+rVV10": 507, "rev-vdW-DF2": 495}, "normal_intensity_km_per_mol": {"r²SCAN+rVV10": 0.8, "rev-vdW-DF2": 1.0}, "bond_Å": {"r²SCAN+rVV10": 2.106, "rev-vdW-DF2": 2.114, "PBEsol": 2.095}, "force_constant_eV_per_Å2": 12.9}, {"assignment": "wag of NH₂ on Hf", "at": "N181", "share_percent": 51, "mixed_with": "torsion of NH₂ on Hf (28%)", "modes": 1, "harmonic_per_cm": {"r²SCAN+rVV10": 414, "rev-vdW-DF2": 406}, "harmonic_with_D_per_cm": 330}, {"assignment": "wag of NH₂ on Hf", "at": "N178 N181", "share_percent": 57, "mixed_with": "torsion of NH₂ on Hf (19%)", "coupling_percent": 9, "modes": 1, "harmonic_per_cm": {"r²SCAN+rVV10": 370, "rev-vdW-DF2": 373}, "normal_intensity_km_per_mol": {"r²SCAN+rVV10": 1.7, "rev-vdW-DF2": 2.6}}], "strongest_left_out_for_their_coupling": ["wag of NH₂ on Si", "bend of NH on Hf and Si", "torsion of NH₂ on Si", "rock of NH₂ on Hf", "skeletal bend at Si on four N", "skeletal bend at N on two C and Hf"], "agreement": "rev-vdW-DF2's wavenumbers lie a mean 2.6% below r²SCAN+rVV10's, and it agrees on the order of 66 of 66 pairs of bands 20 to 200 cm⁻¹ apart. PBEsol's wavenumbers lie a mean 2.9% below r²SCAN+rVV10's, and it agrees on the order of 61 of 61 pairs of bands 20 to 200 cm⁻¹ apart.", "positions_Å": "Si85 1.53 2.22 11.71; Si88 3.92 4.04 11.79; Si91 1.12 5.18 11.81; N94 2.20 3.79 11.98; N133 1.81 1.50 13.29; H136 2.78 1.27 13.49; H139 1.27 0.65 13.42; N142 4.39 4.92 13.17; H146 4.10 4.46 14.04; H148 5.36 5.21 13.21; N151 0.29 4.98 13.26; H156 -0.43 5.65 13.51; Hf159 1.29 3.61 14.56; C160 -0.14 1.20 15.97; N161 -0.27 2.47 15.30; C162 -1.46 3.17 15.74; H163 -0.14 1.31 17.07; H164 -0.97 0.51 15.72; H165 0.80 0.71 15.70; H166 -2.37 2.57 15.56; H167 -1.58 4.11 15.19; H168 -1.43 3.41 16.81; N178 3.16 3.02 15.33; H179 3.64 2.13 15.29; H180 3.65 3.59 16.01; N181 1.37 5.09 15.98; H183 1.71 5.01 16.92; H184 0.97 6.02 15.85"}, "difference_spectrum": {"about": "r²SCAN+rVV10's harmonic spectrum of the moving groups alone, after the step less before, for a field along the normal, with Gaussian lines 20 cm⁻¹ wide at half height. These are its largest peaks above 1030 cm⁻¹ that come from the bands given, each as the km/mol of one line of the same height. A band that only shifts makes a loss beside a gain, though one of the two can be too low or too weak to be listed. Gases aren't included. Nor are any groups that were held, whose intensities can change by as much or more, as an adsorbate screens or turns them.", "peaks": [{"per_cm": 3545, "mostly": "N–H stretch of hydrogen-bonded NH₂ on Si"}, {"per_cm": 3363, "mostly": "N–H stretch of hydrogen-bonded NH₂ on Si"}, {"per_cm": 3293, "mostly": "N–H stretch of hydrogen-bonded NH₂ on Si"}, {"per_cm": 3081, "mostly": "C–H stretch of CH₃ on N"}, {"per_cm": 2959, "loss": 3.9, "mostly": "antisymmetric C–H stretch of CH₃ on N"}, {"per_cm": 2944, "gain": 3.5, "mostly": "antisymmetric C–H stretch of CH₃ on N"}, {"per_cm": 2926, "loss": 23, "mostly": "antisymmetric C–H stretch of CH₃ on N"}, {"per_cm": 2900, "loss": 77, "mostly": "symmetric C–H stretch of CH₃ on N"}, {"per_cm": 1580, "mostly": "scissor of NH₂ on Hf and Si"}, {"per_cm": 1545, "mostly": "scissor of NH₂ on Hf"}, {"per_cm": 1269, "mostly": "rock of CH₃ on N"}, {"per_cm": 1173, "mostly": "antisymmetric N–C stretch of CH₃ on N"}], "held_groups": "By PBEsol's forces in fields of ±0.1 V/Å, and with each bond as a local mode, the held bonds' stretches' summed normal intensity goes from 165 to 165 km/mol for 21 N–H."}, "notes": ["In PBEsol's structure after the step, bonds point up to 33° away from their directions in r²SCAN+rVV10's (most of all N181–H184), so the two methods' values are for different conformers."], "run_times": ["r²SCAN+rVV10 relaxation in VASP, after a rough warm-up in PBEsol, 2 runs (174 to 180 atoms): 1,654 to 1,865 s each on 32 vCPUs (AMD EPYC).", "r²SCAN+rVV10 force constants and dipole derivatives by finite differences in VASP, after a rough warm-up in PBEsol, 22 runs (174 to 180 atoms): 1,429 to 12,607 s each on 32 vCPUs (AMD EPYC, Intel Xeon).", "rev-vdW-DF2 relaxation in VASP, after a rough warm-up in PBEsol, 2 runs (174 to 180 atoms): 2,446 to 2,821 s each on 16 vCPUs (AMD EPYC).", "rev-vdW-DF2 force constants and dipole derivatives by finite differences in VASP, after a rough warm-up in PBEsol, 15 runs (174 to 180 atoms): 1,513 to 11,197 s each on 16 vCPUs (AMD EPYC, Intel Xeon).", "PBEsol relaxation in VASP, after a rough warm-up in PBEsol, 2 runs (174 to 180 atoms): 1,173 to 5,298 s each on 16 vCPUs (Intel Xeon).", "PBEsol force constants and dipole derivatives by finite differences in VASP, after a rough warm-up in PBEsol, 15 runs (174 to 180 atoms): 852 to 6,172 s each on 16 vCPUs (AMD EPYC, Intel Xeon).", "PBEsol Born charges by perturbation theory in VASP, after a rough warm-up in PBEsol, 2 runs (174 to 180 atoms): 7,639 to 14,411 s each on 16 vCPUs (AMD EPYC).", "PBEsol forces in two fields along the normal in VASP, after a rough warm-up in PBEsol, 2 runs (174 to 180 atoms): 563 to 726 s each on 16 vCPUs (AMD EPYC)."]}